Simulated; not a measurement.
{"formula": "TlCuThSe3", "space_group": "Cmcm", "property": "infrared spectrum", "method": {"name": "r²SCAN+rVV10, from the harmonic vibrations at Γ and the Born charges, with the response to a field in r²SCAN", "program": "dft", "known_error": "In our tests of r²SCAN on 200 measured infrared and Raman lines of 41 crystals, half of the frequencies were within 1.6% and nine in ten within 7%, soft ones worst, but no intensity was compared with a measurement."}, "notes": ["By symmetry, the optical modes are 5Ag + 4B1g + B2g + 5B3g, seen in Raman spectra alone; 6B1u + 6B2u + 4B3u, seen in infrared spectra alone; and 2Au, seen in neither.", "Only a few kinds of bond are examined in naming a mode's motion, so it may also stretch others.", "The lines are at their harmonic, transverse frequencies. Stability away from Γ wasn't calculated. Intensities are areas, averaged over directions and for a mole of the formula as it's written. A relative one has the largest as 100, and is null where symmetry forbids the line. Brackets give the direction of the field that is absorbed. Only the main shares of the kinetic energy are given.", "The values leave out spin–orbit coupling.", "The remaining notes are on the crystal's structure and ground state.", "r²SCAN+rVV10 puts Cu's and Ag's filled d levels too high, so such a compound's gap is typically 0.6 to 1.1 eV too narrow, and can close."], "structure": {"cell": {"a": 4.173, "b": 14.232, "c": 10.887}, "sites": [["Tl", "4c", 0, 0.2518, 0.25], ["Cu", "4c", 0, 0.5343, 0.25], ["Th", "4a", 0, 0, 0], ["Se", "4c", 0, 0.9328, 0.25], ["Se", "8f", 0, 0.367, 0.5664]], "relaxed_in": "r²SCAN+rVV10", "starting_structure": "a measured one from the Crystallography Open Database"}, "values": {"infrared_active_lines": 16, "strongest_line_cm-1": 142, "its_intensity_km_per_mol": 313, "total_intensity_km_per_mol": 1207, "highest_polar_longitudinal_frequency_cm-1": 223, "lines": [{"frequency_cm-1": 26, "symmetry": "B1u (∥ c)", "relative_intensity": 2, "raman_active": false, "kinetic_energy": "Tl 47%, Th 33%, Se 18%"}, {"frequency_cm-1": 33, "symmetry": "B1g", "relative_intensity": null, "raman_active": true, "kinetic_energy": "Tl 96%"}, {"frequency_cm-1": 38, "symmetry": "B3g", "relative_intensity": null, "raman_active": true, "kinetic_energy": "Tl 97%"}, {"frequency_cm-1": 41, "symmetry": "B3u (∥ a)", "relative_intensity": 6, "raman_active": false, "kinetic_energy": "Tl 71%, Th 18%"}, {"frequency_cm-1": 44, "symmetry": "Ag", "relative_intensity": null, "raman_active": true, "kinetic_energy": "Tl 91%"}, {"frequency_cm-1": 47, "symmetry": "Au", "relative_intensity": null, "raman_active": false, "kinetic_energy": "Th 68%, Se 32%"}, {"frequency_cm-1": 51, "symmetry": "B1u (∥ c)", "relative_intensity": 9, "raman_active": false, "kinetic_energy": "Th 38%, Se 34%, Tl 26%"}, {"frequency_cm-1": 55, "symmetry": "B2u (∥ b)", "relative_intensity": 20, "raman_active": false, "kinetic_energy": "Tl 67%, Se 20%"}, {"frequency_cm-1": 65, "symmetry": "B1g", "relative_intensity": null, "raman_active": true, "kinetic_energy": "Cu 68%, Se 28%"}, {"frequency_cm-1": 66, "symmetry": "Ag", "relative_intensity": null, "raman_active": true, "kinetic_energy": "Se 49%, Cu 43%"}, {"frequency_cm-1": 69, "symmetry": "B3u (∥ a)", "relative_intensity": 2, "raman_active": false, "kinetic_energy": "Cu 65%, Se 19%"}, {"frequency_cm-1": 73, "symmetry": "B2u (∥ b)", "relative_intensity": 0, "raman_active": false, "kinetic_energy": "Se 39%, Th 31%, Cu 25%"}, {"frequency_cm-1": 82, "symmetry": "B3g", "relative_intensity": null, "raman_active": true, "kinetic_energy": "Se 55%, Cu 42%"}, {"frequency_cm-1": 83, "symmetry": "B1u (∥ c)", "relative_intensity": 23, "raman_active": false, "kinetic_energy": "Se 40%, Th 34%, Cu 25%"}, {"frequency_cm-1": 112, "symmetry": "B2u (∥ b)", "relative_intensity": 0, "raman_active": false, "kinetic_energy": "Th 63%, Cu 22%, Se 15%"}, {"frequency_cm-1": 123, "symmetry": "B1g", "relative_intensity": null, "raman_active": true, "kinetic_energy": "Se 71%, Cu 29%", "motion": "stretches Cu–Se"}, {"frequency_cm-1": 127, "symmetry": "B3u (∥ a)", "relative_intensity": 46, "raman_active": false, "kinetic_energy": "Se 67%, Cu 25%", "motion": "stretches Cu–Se"}, {"frequency_cm-1": 140, "symmetry": "Au", "relative_intensity": null, "raman_active": false, "kinetic_energy": "Se 68%, Th 32%"}, {"frequency_cm-1": 140, "symmetry": "B2g", "relative_intensity": null, "raman_active": true, "kinetic_energy": "Se 100%"}, {"frequency_cm-1": 142, "symmetry": "B3u (∥ a)", "relative_intensity": 100, "raman_active": false, "kinetic_energy": "Se 71%, Th 28%"}, {"frequency_cm-1": 142, "symmetry": "B1g", "relative_intensity": null, "raman_active": true, "kinetic_energy": "Se 99%"}, {"frequency_cm-1": 144, "symmetry": "Ag", "relative_intensity": null, "raman_active": true, "kinetic_energy": "Se 96%"}, {"frequency_cm-1": 146, "symmetry": "B3g", "relative_intensity": null, "raman_active": true, "kinetic_energy": "Se 87%"}, {"frequency_cm-1": 147, "symmetry": "B2u (∥ b)", "relative_intensity": 9, "raman_active": false, "kinetic_energy": "Se 90%"}, {"frequency_cm-1": 154, "symmetry": "B1u (∥ c)", "relative_intensity": 49, "raman_active": false, "kinetic_energy": "Se 46%, Th 28%, Cu 26%"}, {"frequency_cm-1": 155, "symmetry": "Ag", "relative_intensity": null, "raman_active": true, "kinetic_energy": "Se 65%, Cu 35%", "motion": "stretches Cu–Se"}, {"frequency_cm-1": 176, "symmetry": "B2u (∥ b)", "relative_intensity": 0, "raman_active": false, "kinetic_energy": "Se 46%, Th 31%, Cu 23%", "motion": "stretches Cu–Se"}, {"frequency_cm-1": 179, "symmetry": "Ag", "relative_intensity": null, "raman_active": true, "kinetic_energy": "Se 85%"}, {"frequency_cm-1": 184, "symmetry": "B3g", "relative_intensity": null, "raman_active": true, "kinetic_energy": "Se 55%, Cu 45%", "motion": "stretches Cu–Se"}, {"frequency_cm-1": 185, "symmetry": "B1u (∥ c)", "relative_intensity": 28, "raman_active": false, "kinetic_energy": "Se 58%, Th 21%, Cu 21%"}, {"frequency_cm-1": 186, "symmetry": "B2u (∥ b)", "relative_intensity": 43, "raman_active": false, "kinetic_energy": "Se 58%, Th 29%"}, {"frequency_cm-1": 191, "symmetry": "B1u (∥ c)", "relative_intensity": 50, "raman_active": false, "kinetic_energy": "Se 72%, Cu 15%"}, {"frequency_cm-1": 210, "symmetry": "B3g", "relative_intensity": null, "raman_active": true, "kinetic_energy": "Se 100%"}]}, "ground_state": {"method": "r²SCAN+rVV10", "program": "dft", "energy_above_hull_meV_per_atom": 0, "magnetic_order": "none"}, "notes_on_the_results": {"notes": ["The Born charges, as means over directions and each element's atoms, are 2.27 for Tl, 0.41 for Cu, 4.88 for Th and −2.52 for Se. A line's dipole needn't follow from the mean Born charges, since their principal values run from 1.85 to 2.77 for Tl, from 2.72 to 6.23 for Th and from −4.03 to −1.53 for Se."]}, "run_times": {"this_property": ["r²SCAN+rVV10 finite-difference Γ-point phonons with their ground state (12 atoms, 81 k-points): 2.1 min on 16 vCPUs (AMD EPYC).", "r²SCAN DFPT permittivity and Born charges with their ground state (12 atoms, 81 k-points, further k-points of its own for the field's response): 39 s on 16 vCPUs (AMD EPYC).", "Together these used 44 vCPU-minutes."]}}